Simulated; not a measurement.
{"formula": "Co2MnAl", "space_group": "Fm-3m", "property": "shifts of the vibrations at Γ with pressure", "method": {"name": "harmonic modes at Γ, from force constants by displacements in r²SCAN, in cells with 2% less and more volume, with the shape and atoms relaxed, in the same magnetic order", "program": "The DFT code, with our own scripts for the modes and their slopes", "known_error": "In our only test on a metal, Sb, the slope was nearly twice the measured one, while in 14 insulators without moments, half of 62 measured slopes, all under 10 cm⁻¹ per GPa, were met within 0.4."}, "notes": ["A Grüneisen parameter is −d ln ν/d ln V, and a slope is that times the frequency over the bulk modulus, both at zero pressure and 0 K.", "In our tests, two codes' Grüneisen parameters differed by up to 0.15 for lines above 170 cm⁻¹, and mostly by up to 0.4 for those from 90 to 150, and none under 90 was compared.", "The k-points can move a metal's low modes far: in our tests a denser mesh raised one by half in one metal, and made a large imaginary one real in another.", "The remaining notes are on the crystal's structure and ground state.", "r²SCAN can give a metal moments that are too large, or that the real one lacks, and can choose the wrong order."], "caution": "Some of these results are doubtful; see the notes after them.", "structure": {"cell": {"a": 5.661}, "sites": [["Co", "8c", 0.25, 0.25, 0.25], ["Mn", "4a", 0, 0, 0], ["Al", "4b", 0.5, 0.5, 0.5]], "relaxed_in": "r²SCAN", "starting_structure": "a calculated one from the Materials Project"}, "values": {"highest_mode_slope_cm-1_per_GPa": 3.0, "highest_mode_gruneisen_parameter": 1.62, "least_gruneisen_parameter_of_modes_from_50_cm-1": 1.62, "modes": [{"frequency_cm-1": 247, "symmetry": "T2g", "allowed_in": "Raman", "gruneisen_parameter": 2.24, "slope_cm-1_per_GPa": 2.8, "kinetic_energy_and_motion": "Co 100%"}, {"frequency_cm-1": 273, "symmetry": "T1u", "allowed_in": "infrared", "gruneisen_parameter": 1.65, "slope_cm-1_per_GPa": 2.3, "kinetic_energy_and_motion": "Mn 72%, Co 27%"}, {"frequency_cm-1": 356, "symmetry": "T1u", "allowed_in": "infrared", "gruneisen_parameter": 1.62, "slope_cm-1_per_GPa": 3.0, "kinetic_energy_and_motion": "Al 85%"}], "bulk_modulus_GPa": 195}, "ground_state": {"method": "r²SCAN", "program": "dft", "energy_above_hull_meV_per_atom": 0, "magnetic_order": "ferromagnetic"}, "notes_on_the_results": {"notes": ["If it's really a metal, free electrons largely hide the infrared lines.", "A separate calculation of its harmonic spectrum, by frozen waves, found no imaginary mode at its own wavevectors."]}, "run_times": {"this_property": ["r²SCAN relaxation in a fixed cell, 3 runs (4 atoms, 17×17×17 k-mesh, spin-polarised, 1 step): 6 s each on 16 vCPUs (AMD EPYC), summing to 18 s.", "r²SCAN finite-difference Γ-point phonons with their ground state, 3 runs (4 atoms, 16×16×16 k-mesh, spin-polarised): 34 to 51 s each on 16 vCPUs (AMD EPYC), summing to 2.2 min.", "Together these used 40 vCPU-minutes."]}}